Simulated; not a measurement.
{"material": "amorphous SiO₂/largely crystalline HfO₂ with an oxide layer of 50% U and 50% Zr", "family": "dipole layers between amorphous silica and largely crystalline hafnia", "design": {"dopant": "U", "codopant": "Zr", "share": 50}, "added_cations_1e14_per_cm2": {"U": 3.63, "Zr": 3.63}, "method": "Learned potentials made this structure. NEP89 quenched the two films, and PET-MAD relaxed them, and then, with every mass set to 25 u, melted the middle of the stack at 5000 K, held it at 3200 K for 4.5 ps, cooled it to 1400 K in 9 ps and then to 100 K, and relaxed it. r²SCAN at 500 eV (PAW, Γ point, dipole correction) then relaxed it for up to 12 steps, towards 0.12 eV/Å. Atoms tagged 0 stayed where the potentials put them, and those tagged 2 moved as one body. The undoped stacks' and crystalline oxides' values were calculated beforehand in the DFT code, with the same PAW files. A threshold shift is the vacuum step of a blank, which is the same stack with a layer of HfO₂, less this stack's.", "check_against_measurements": "This method missed its check: for six elements, differences between mean shifts were 0.32 V off, where 0.25 was allowed and predicting no change gives 0.44. That supports a large change's direction, and not its size. The other quantities are unchecked. No measured shift was compared for U. No measured shift was compared for Zr.", "limits": "There is no silicon channel, gate metal or fixed charge, and the layer was put at the interface by hand. The potentials have no explicit long-range electrostatics. PET-MAD's energies favour large dipoles more than r²SCAN's do, so it probably exaggerates differences between layers. The slab's free faces can set its gap. The melt's height is fixed by an assumed volume for each oxide, which the added thickness mostly repeats.", "note": "This is one small glass. Its step scatters from glass to glass by 0.6 to 1.2 V, depending on the layer, so only the mean of many is a prediction. A state's shares are as the DFT code divides it among the atoms, and another division would give other shares.", "zero_of_the_shifts": "The blank only adds HfO₂ to HfO₂, which should shift nothing, yet its vacuum step lies 0.26 ± 0.05 V from that of the stack with no layer, for an unknown cause. So the zero of these shifts is unsure by about that much, and those from the blank were mostly more negative than the measured ones. This layer's mean shift is negative from the blank and positive from the stack with no layer, so the calculation doesn't show which way it moves a threshold.", "threshold_shift_of_all_cells_V": {"mean": -0.184, "standard_error": 0.067, "cells": 123, "mean_from_the_stack_with_no_layer": 0.084}, "r2SCAN": {"vacuum_step_hafnia_less_silica_eV": -2.146, "slab_gap_eV": 1.098, "highest_filled_state_shares": {"Si": 0.05, "O": 0.94, "Hf": 0.0, "Zr": 0.0, "U": 0.01}, "lowest_empty_state_shares": {"Si": 0.0, "O": 0.11, "Hf": 0.0, "Zr": 0.0, "U": 0.89}, "threshold_shift_V": 0.171, "largest_force_left_eV_per_angstrom": 0.067, "dopants": {"U": {"effective_coordination_number": 3.51, "oxygen_bond_angstrom": 1.949, "share_of_its_oxygens_on_Si": 0.2, "share_of_its_oxygens_on_Hf": 0.2}, "Zr": {"effective_coordination_number": 4.94, "oxygen_bond_angstrom": 2.048, "share_of_its_oxygens_on_Si": 0.24, "share_of_its_oxygens_on_Hf": 0.35}}, "Si_O_Si_bridges": 45, "oxygens_on_one_Si": 7, "O_O_bonds": 0}, "structure_from_the_learned_potentials": {"cell_angstrom": [10.5, 10.5, 30.0], "elements": "Si Si O O O Si O Si Si O O Si O O Si O O O O O O Si O O Si Si Si Si O O O Si O O O O Si O Si O O O O O Si O O O Si O O Si O Si O O Si O O O Si O Si O O O O O Si O Si O O O O Hf O Hf O Hf O O Hf O Hf Hf O O Hf O O O Hf O Hf O Hf O O O Hf O Hf O Hf Hf O Hf O O O O O O O O O O O O Hf O O O O Hf Hf O O Hf O O O Hf Hf Hf O Hf O O Hf O O O O O O O O O Zr Zr O U Zr O Zr O U O O U O O U O O O O O O O", "tags": "0110110001000111101101101011110110011101111111001001001110100000110001002121111122221222211212122111112211122121112121212212121212222122211122111111111111111111111111111111", "positions_angstrom": [[5.265, 9.789, 6.306], [7.563, 5.749, 9.352], [0.349, 3.839, 14.144], [4.364, 3.748, 6.711], [8.563, 5.1, 10.453], [1.114, 4.649, 12.944], [2.082, 4.79, 7.361], [4.171, 7.804, 8.319], [0.012, 1.104, 7.033], [3.626, 10.076, 12.002], [4.382, 6.175, 8.039], [0.307, 8.926, 6.041], [2.952, 1.602, 7.516], [5.32, 2.921, 17.273], [9.396, 9.011, 11.205], [7.029, 1.403, 13.173], [6.888, 6.297, 12.756], [5.263, 8.869, 7.683], [9.857, 2.699, 10.878], [7.975, 8.584, 11.911], [6.665, 4.502, 8.831], [3.95, 8.596, 11.442], [1.782, 2.927, 9.262], [0.81, 10.486, 6.144], [10.255, 1.342, 11.671], [8.231, 9.89, 6.278], [3.128, 6.595, 13.327], [6.764, 7.485, 11.7], [2.351, 3.756, 12.495], [1.344, 1.112, 11.88], [0.596, 0.721, 8.531], [6.641, 2.915, 12.616], [2.535, 2.192, 14.983], [3.448, 6.298, 5.67], [4.139, 8.991, 5.38], [3.699, 7.255, 14.702], [2.922, 0.901, 11.438], [6.733, 2.871, 10.98], [2.056, 1.378, 8.849], [10.495, 8.597, 12.301], [9.469, 8.215, 9.823], [9.239, 5.994, 13.821], [6.743, 6.896, 10.184], [5.222, 3.44, 13.099], [9.944, 4.273, 10.428], [10.113, 9.991, 15.001], [1.498, 8.148, 5.25], [10.365, 4.466, 8.838], [7.704, 5.441, 13.855], [6.758, 9.815, 5.619], [2.825, 8.132, 7.461], [5.77, 3.477, 9.785], [8.307, 6.558, 8.13], [2.994, 7.885, 5.853], [3.948, 8.204, 9.861], [2.828, 0.466, 9.866], [3.965, 3.84, 12.079], [8.932, 0.849, 6.67], [9.483, 0.108, 10.95], [9.318, 9.075, 5.352], [3.603, 5.219, 6.931], [0.397, 2.699, 6.922], [4.455, 2.186, 7.317], [5.073, 0.924, 6.48], [4.564, 4.247, 10.542], [0.321, 4.998, 11.574], [5.297, 2.321, 8.716], [10.45, 8.149, 7.46], [1.056, 3.74, 8.031], [2.85, 7.713, 12.203], [9.045, 8.014, 8.289], [8.076, 9.159, 7.711], [2.074, 5.621, 24.69], [0.299, 9.745, 19.078], [9.069, 5.621, 24.687], [9.029, 8.476, 19.436], [0.402, 7.183, 18.99], [3.839, 5.76, 20.569], [2.077, 8.587, 17.456], [7.276, 0.635, 20.614], [9.063, 2.812, 24.746], [2.068, 0.37, 24.696], [0.32, 1.662, 24.324], [0.324, 0.409, 22.741], [5.732, 3.305, 19.181], [9.076, 9.5, 23.227], [9.074, 0.372, 24.698], [0.32, 3.135, 22.938], [3.822, 6.911, 24.322], [7.44, 2.007, 19.069], [5.6, 7.008, 20.797], [5.571, 8.061, 24.75], [7.338, 5.87, 20.604], [5.567, 0.37, 24.683], [2.15, 8.423, 19.479], [7.329, 0.404, 22.74], [2.072, 4.248, 23.219], [0.24, 4.589, 19.092], [2.009, 4.461, 20.989], [2.109, 1.778, 20.69], [9.042, 3.177, 19.533], [5.07, 1.423, 15.008], [9.067, 4.246, 23.221], [7.307, 5.657, 22.74], [0.353, 5.89, 20.654], [3.779, 0.583, 20.591], [3.83, 9.91, 16.158], [5.564, 4.25, 23.223], [2.074, 2.813, 24.747], [9.1, 9.781, 21.061], [2.072, 8.063, 24.748], [1.219, 0.733, 16.729], [2.037, 9.76, 21.062], [5.57, 9.771, 21.102], [7.326, 8.381, 22.938], [5.411, 1.767, 20.499], [5.567, 5.619, 24.701], [9.054, 1.781, 20.99], [3.809, 0.402, 22.735], [9.073, 4.493, 21.098], [5.572, 9.492, 23.219], [5.564, 2.811, 24.747], [2.122, 6.971, 20.895], [3.822, 8.377, 22.93], [9.087, 7.009, 20.858], [3.816, 1.661, 24.316], [1.96, 3.207, 19.172], [3.818, 3.125, 22.922], [5.614, 4.51, 21.028], [7.321, 6.91, 24.324], [0.324, 8.381, 22.928], [0.326, 5.658, 22.735], [7.314, 3.131, 22.928], [0.301, 0.66, 20.61], [0.324, 6.914, 24.318], [2.073, 9.499, 23.221], [3.826, 5.654, 22.738], [5.617, 8.419, 19.368], [1.35, 3.635, 17.087], [3.909, 9.656, 19.184], [7.317, 1.664, 24.318], [9.076, 8.061, 24.75], [3.809, 4.264, 19.171], [5.712, 8.02, 17.168], [7.252, 0.161, 15.96], [7.115, 5.784, 15.344], [7.399, 7.177, 18.93], [3.832, 7.176, 18.977], [5.438, 8.315, 11.988], [3.331, 1.662, 18.429], [7.552, 7.332, 16.527], [9.945, 7.802, 14.041], [2.492, 6.028, 16.921], [0.729, 2.176, 15.38], [0.343, 9.417, 16.858], [9.372, 2.071, 15.819], [3.776, 7.937, 16.522], [0.52, 7.601, 15.734], [4.216, 1.362, 16.568], [7.732, 3.885, 13.372], [7.391, 4.512, 19.091], [8.267, 0.46, 14.491], [3.841, 2.156, 11.608], [9.328, 5.761, 16.934], [0.678, 5.728, 16.98], [1.578, 6.061, 13.66], [7.294, 9.688, 19.232], [9.678, 1.324, 13.223], [8.14, 8.314, 14.854], [9.043, 8.588, 17.388], [4.027, 5.468, 12.686], [0.182, 2.05, 19.083]]}, "structure_after_r2SCAN": {"cell_angstrom": [10.5, 10.5, 30.0], "elements": "Si Si O O O Si O Si Si O O Si O O Si O O O O O O Si O O Si Si Si Si O O O Si O O O O Si O Si O O O O O Si O O O Si O O Si O Si O O Si O O O Si O Si O O O O O Si O Si O O O O Hf O Hf O Hf O O Hf O Hf Hf O O Hf O O O Hf O Hf O Hf O O O Hf O Hf O Hf Hf O Hf O O O O O O O O O O O O Hf O O O O Hf Hf O O Hf O O O Hf Hf Hf O Hf O O Hf O O O O O O O O O Zr Zr O U Zr O Zr O U O O U O O U O O O O O O O", "tags": "0110110001000111101101101011110110011101111111001001001110100000110001002121111122221222211212122111112211122121112121212212121212222122211122111111111111111111111111111111", "positions_angstrom": [[5.265, 9.789, 6.306], [7.571, 5.745, 9.343], [0.49, 3.818, 14.285], [4.364, 3.748, 6.711], [8.572, 5.097, 10.453], [1.154, 4.546, 12.952], [2.082, 4.79, 7.361], [4.171, 7.804, 8.319], [0.012, 1.104, 7.033], [3.506, 9.95, 12.018], [4.382, 6.175, 8.039], [0.307, 8.926, 6.041], [2.952, 1.602, 7.516], [5.609, 2.433, 17.017], [9.39, 8.992, 11.185], [7.177, 1.29, 13.164], [6.921, 6.234, 12.704], [5.263, 8.869, 7.683], [9.824, 2.659, 10.851], [7.992, 8.55, 11.918], [6.665, 4.502, 8.831], [3.956, 8.519, 11.434], [1.781, 2.924, 9.268], [0.81, 10.486, 6.144], [10.251, 1.312, 11.631], [8.231, 9.89, 6.278], [3.198, 6.459, 13.275], [6.776, 7.457, 11.688], [2.383, 3.663, 12.478], [1.335, 1.066, 11.806], [0.596, 0.721, 8.531], [6.73, 2.78, 12.569], [2.641, 1.986, 14.684], [3.448, 6.298, 5.67], [4.139, 8.991, 5.38], [3.788, 7.16, 14.605], [2.918, 0.813, 11.417], [6.782, 2.763, 10.934], [2.056, 1.378, 8.849], [10.546, 8.588, 12.223], [9.472, 8.193, 9.819], [9.312, 5.898, 13.696], [6.746, 6.895, 10.168], [5.315, 3.265, 13.109], [9.936, 4.239, 10.418], [10.303, 9.79, 14.87], [1.498, 8.148, 5.25], [10.365, 4.466, 8.838], [7.782, 5.333, 13.726], [6.758, 9.815, 5.619], [2.825, 8.132, 7.461], [5.81, 3.44, 9.78], [8.307, 6.558, 8.13], [2.994, 7.885, 5.853], [3.968, 8.207, 9.854], [2.86, 0.45, 9.837], [4.028, 3.693, 12.117], [8.932, 0.849, 6.67], [9.42, 0.094, 10.967], [9.318, 9.075, 5.352], [3.603, 5.219, 6.931], [0.397, 2.699, 6.922], [4.455, 2.186, 7.317], [5.073, 0.924, 6.48], [4.609, 4.15, 10.596], [0.326, 4.886, 11.606], [5.297, 2.321, 8.716], [10.45, 8.149, 7.46], [1.056, 3.74, 8.031], [2.906, 7.517, 12.108], [9.045, 8.014, 8.289], [8.076, 9.159, 7.711], [2.313, 5.236, 24.47], [0.561, 9.402, 18.885], [9.309, 5.236, 24.467], [9.29, 8.103, 19.269], [0.624, 6.829, 18.781], [4.089, 5.373, 20.335], [2.308, 8.272, 17.273], [7.512, 0.272, 20.405], [9.302, 2.426, 24.526], [2.308, -0.015, 24.476], [0.56, 1.277, 24.104], [0.564, 0.024, 22.521], [5.965, 2.891, 18.922], [9.316, 9.115, 23.007], [9.314, -0.013, 24.478], [0.559, 2.75, 22.718], [4.061, 6.526, 24.103], [7.686, 1.617, 18.848], [5.837, 6.614, 20.581], [5.811, 7.675, 24.53], [7.578, 5.467, 20.381], [5.806, -0.015, 24.463], [2.38, 8.046, 19.299], [7.569, 0.018, 22.52], [2.312, 3.863, 22.999], [0.478, 4.227, 18.844], [2.249, 4.076, 20.761], [2.335, 1.42, 20.529], [9.281, 2.791, 19.291], [5.014, 0.996, 14.703], [9.306, 3.861, 23.001], [7.547, 5.272, 22.521], [0.582, 5.507, 20.425], [4.01, 0.227, 20.368], [4.261, 9.572, 16.211], [5.804, 3.865, 23.003], [2.313, 2.428, 24.527], [9.359, 9.409, 20.861], [2.311, 7.678, 24.529], [1.633, 0.411, 16.442], [2.265, 9.39, 20.856], [5.813, 9.406, 20.898], [7.566, 7.996, 22.718], [5.661, 1.387, 20.285], [5.806, 5.233, 24.481], [9.292, 1.414, 20.769], [4.049, 0.016, 22.515], [9.314, 4.104, 20.861], [5.812, 9.107, 23.0], [5.804, 2.426, 24.527], [2.366, 6.58, 20.682], [4.062, 7.992, 22.71], [9.33, 6.619, 20.675], [4.056, 1.276, 24.097], [2.205, 2.829, 19.0], [4.058, 2.74, 22.702], [5.848, 4.118, 20.798], [7.56, 6.525, 24.105], [0.564, 7.996, 22.708], [0.566, 5.273, 22.516], [7.554, 2.746, 22.708], [0.543, 0.303, 20.418], [0.564, 6.529, 24.099], [2.313, 9.114, 23.001], [4.065, 5.269, 22.519], [5.87, 8.068, 19.211], [1.556, 3.243, 16.862], [4.137, 9.246, 19.029], [7.557, 1.279, 24.099], [9.316, 7.676, 24.53], [4.053, 3.901, 18.924], [5.99, 7.714, 17.06], [7.298, 0.064, 15.86], [7.226, 5.599, 15.235], [7.679, 6.805, 18.741], [4.061, 6.79, 18.733], [5.445, 8.279, 12.008], [3.578, 1.31, 18.306], [7.788, 7.085, 16.421], [10.099, 7.664, 13.918], [2.631, 5.655, 16.682], [0.873, 1.892, 15.198], [0.597, 9.154, 16.723], [9.556, 1.697, 15.826], [4.035, 7.609, 16.466], [0.621, 7.341, 15.638], [4.235, 1.085, 16.293], [7.835, 3.791, 13.233], [7.61, 4.12, 18.861], [8.39, 0.241, 14.446], [3.87, 2.026, 11.665], [9.503, 5.388, 16.746], [0.835, 5.36, 16.69], [1.627, 5.984, 13.611], [7.54, 9.309, 19.058], [9.797, 1.287, 13.236], [8.29, 8.213, 14.76], [9.276, 8.348, 17.24], [4.11, 5.287, 12.774], [0.436, 1.67, 18.874]]}, "run_times": ["melt and quench of 2 cells with the learned potential PET-MAD, 64 runs (172 atoms): 4,223 to 6,069 s each on 4 vCPUs (AMD EPYC).", "r²SCAN relaxation, 127 runs (172 atoms): 439 to 5,403 s each on 16 vCPUs (AMD EPYC, Intel Xeon).", "HSE06 single point, 4 runs (172 atoms): 706 to 1,193 s each on 16 vCPUs (AMD EPYC, Intel Xeon)."]}